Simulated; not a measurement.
{"formula": "Bi2MgSnO6", "space_group": "R3", "property": "band gap", "method": {"name": "HSE06, without phonons or spin–orbit coupling, but for the values that name the coupling", "program": "dft", "known_error": "In our tests on 56 compounds of Tl, Pb or Bi, HSE06 without spin–orbit coupling missed the measured gap by 0.5 eV on average, and was usually too wide."}, "notes": ["HSE06's band edges were sought on its k-mesh, at points where the ground state's bands lie at or near their edges, and where its own levels pointed to a narrower gap. So a place that symmetry doesn't fix is usually taken from those bands, and is only rough.", "The change that spin–orbit coupling makes to the gap is from HSE06 made self-consistent with it.", "In our tests on 16 gaps under 4 eV, HSE06 with the coupling was 0.2 eV narrower than measured on average, and it can be 1 eV narrower in an ionic crystal.", "Coordinates of k are in the reciprocal axes of the conventional cell."], "structure": {"cell": {"a": 5.7, "c": 14.234}, "sites": [["Bi", "3a", 0, 0, 0], ["Bi", "3a", 0, 0, 0.5003], ["Mg", "3a", 0, 0, 0.2188], ["Sn", "3a", 0, 0, 0.7154], ["O", "9b", 0.1027, 0.3617, 0.2823], ["O", "9b", 0.1046, 0.7502, 0.7821]], "relaxed_in": "r²SCAN", "starting_structure": "a calculated one, made by putting other elements into a structure from the Materials Project or the Crystallography Open Database and relaxing it with the learned potential PET-OMat"}, "values": {"band_gap_eV": 4.25, "gap_type": "indirect", "valence_top_at": "near k = (0.05, 0.16, 1.5)", "conduction_bottom_at": "zone-boundary point k = (0, 0.5, 1)", "least_direct_gap_eV": 4.48, "least_direct_gap_at": "zone-boundary point k = (0, 0.5, 1)", "band_gap_with_spin_orbit_eV": 3.8, "least_direct_gap_with_spin_orbit_eV": 4.02}, "ground_state": {"method": "r²SCAN", "program": "dft", "energy_above_hull_meV_per_atom": 31, "band_gap_eV": 3.54, "band_gap_with_spin_orbit_eV": 3.09, "magnetic_order": "none"}, "run_times": {"this_property": ["HSE06 single point with band energies, 2 runs (10 atoms): 14 s (3×3×3 k-mesh, bands at 4 k-points) and 23 s (50 k-points, bands at 6 k-points) on 16 vCPUs (AMD EPYC).", "HSE06+SOC single point with band energies (10 atoms, 3×3×3 k-mesh, bands at 4 k-points): 91 s on 16 vCPUs (AMD EPYC).", "Together these used 34 vCPU-minutes."]}}